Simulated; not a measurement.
{"formula": "Er3Ni6Ga2", "space_group": "Im-3m", "property": "Bader charges", "method": {"name": "r²SCAN, with Bader's analysis of the density", "program": "our DFT code", "known_error": "In our tests on ten compounds of lanthanides with 4f in the core, our DFT code's charge on the lanthanide was 0.03 to 0.08 e higher than VASP's, and no other element's differed by more."}, "notes": ["A Bader charge is not an oxidation state: in a salt it's usually smaller, and in an alloy it also counts how the atoms share the space.", "Our own script averages the atoms' charges, and gives any maximum of the density on a bond between two like atoms of a non-metal or metalloid to those atoms.", "Electrons between the atoms, as in an electride, count as an atom's unless the density has a maximum there.", "The remaining notes are on the crystal's structure and ground state.", "Er is calculated as trivalent, with its 4f electrons held in the core, so their moment and levels are left out. Its PAW file is pslibrary's, regenerated with an added f projector that was set by agreement with VASP."], "structure": {"cell": {"a": 8.77}, "sites": [["Er", "12e", 0.293, 0, 0], ["Ni", "24h", 0, 0.3364, 0.3364], ["Ga", "8c", 0.25, 0.25, 0.25]], "relaxed_in": "r²SCAN", "starting_structure": "a calculated one from the Materials Project"}, "values": {"mean_charges_e": {"Er": 1.32, "Ni": -0.56, "Ga": -0.3}, "mean_basin_volumes_Å3": {"Er": 17.3, "Ni": 13.9, "Ga": 16.7}}, "ground_state": {"method": "r²SCAN", "program": "our DFT code", "energy_above_hull_meV_per_atom": 0, "magnetic_order_without_4f_moments": "none"}, "run_times": {"this_property": ["Our DFT code, r²SCAN single point with Bader charges (22 atoms, 7×7×7 k-mesh): 77 s on 4 vCPUs (AMD EPYC)."]}}